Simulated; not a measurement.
{"formula": "C16H12ClN3S", "space_group": "P-1", "property": "Bader charges", "method": {"name": "r²SCAN+rVV10, with Bader's analysis of the density", "program": "our DFT code", "known_error": "In our tests on over 100 crystals, our DFT code's and VASP's mean charges of an element differed by 0.01 e in the median, and by about 0.3 e at most, in perchlorates, where our DFT code's match a calculation with all the electrons."}, "notes": ["Sites are numbered by element in the order of the structure's list, and are given only where an element's atoms differ by 0.05 e or more.", "A Bader charge is not an oxidation state: in a salt it's usually smaller, and in an alloy it also counts how the atoms share the space.", "Our own script averages the atoms' charges, and gives any maximum of the density on a bond between two like atoms of a non-metal or metalloid to those atoms.", "The remaining notes are on the crystal's structure and ground state.", "In a crystal of molecules, the gap in r²SCAN+rVV10 was typically 35 to 45% narrower than by G₀W₀ in our tests."], "values": {"mean_charges_e": {"C": 0.12, "H": 0.07, "N": -0.92, "S": 0.27, "Cl": -0.25}, "charges_of_unlike_sites_e": {"C1": 0.43, "C2": 0.0, "C3": 0.98, "C4": -0.04, "C5": -0.01, "C6": -0.02, "C7": -0.04, "C8": -0.05, "C9": -0.02, "C10": -0.04, "C11": 0.02, "C12": 0.7, "C13": 0.02, "C14": -0.03, "C15": 0.01, "C16": 0.02, "H1": 0.04, "H2": 0.02, "H3": 0.1, "H4": 0.09, "H5": 0.04, "H6": 0.1, "H7": 0.08, "H8": 0.09, "H9": 0.03, "H10": 0.08, "H11": 0.08, "H12": 0.05, "N1": -1.3, "N2": -0.72, "N3": -0.73}, "mean_basin_volumes_Å3": {"C": 10.0, "H": 6.4, "N": 15.5, "S": 22.7, "Cl": 31.9}}, "structure": {"cell": {"a": 5.729, "b": 8.558, "c": 14.636, "alpha": 100.68, "beta": 91.04, "gamma": 101.85}, "sites": [["C", "2i", 0.041, 0.0325, 0.2056], ["C", "2i", 0.0708, 0.9548, 0.2841], ["C", "2i", 0.0774, 0.1728, 0.0779], ["C", "2i", 0.0967, 0.2085, 0.6052], ["C", "2i", 0.1285, 0.8108, 0.4389], ["C", "2i", 0.1596, 0.7401, 0.5234], ["C", "2i", 0.1263, 0.138, 0.6815], ["C", "2i", 0.2974, 0.9723, 0.3269], ["C", "2i", 0.2917, 0.4579, 0.8723], ["C", "2i", 0.3243, 0.9005, 0.4026], ["C", "2i", 0.291, 0.5948, 0.213], ["C", "2i", 0.3448, 0.2651, 0.9759], ["C", "2i", 0.3648, 0.5317, 0.7981], ["C", "2i", 0.3644, 0.6667, 0.138], ["C", "2i", 0.4226, 0.3539, 0.9032], ["C", "2i", 0.4303, 0.4992, 0.2451], ["H", "2i", 0.1453, 0.8276, 0.5869], ["H", "2i", 0.0219, 0.6314, 0.5238], ["H", "2i", 0.1338, 0.4812, 0.9073], ["H", "2i", 0.1305, 0.6143, 0.247], ["H", "2i", 0.251, 0.2818, 0.58], ["H", "2i", 0.266, 0.6131, 0.7741], ["H", "2i", 0.301, 0.1559, 0.7161], ["H", "2i", 0.2571, 0.7408, 0.1112], ["H", "2i", 0.3342, 0.709, 0.5281], ["H", "2i", 0.4529, 0.042, 0.3004], ["H", "2i", 0.4746, 0.202, 0.0011], ["H", "2i", 0.5014, 0.9137, 0.4342], ["N", "2i", 0.1354, 0.2567, 0.0081], ["N", "2i", 0.1383, 0.8494, 0.8905], ["N", "2i", 0.1587, 0.9285, 0.8185], ["S", "2i", 0.2749, 0.0892, 0.1376], ["Cl", "2i", 0.3438, 0.4144, 0.3414]], "relaxed_in": "r²SCAN+rVV10", "starting_structure": "a measured one from the Crystallography Open Database"}, "ground_state": {"method": "r²SCAN+rVV10", "program": "our DFT code", "energy_above_hull_meV_per_atom": 285, "magnetic_order": "none"}, "notes_on_the_results": {"notes": ["The remaining notes are on the crystal's structure and ground state.", "Its volume ends 7% smaller than in the measured structure from which it began. The calculation leaves out thermal and zero-point expansion."]}, "run_times": {"this_property": ["Our DFT code, r²SCAN+rVV10 single point with Bader charges (66 atoms, 56 k-points): 58 s on 16 vCPUs (Intel Xeon)."]}}